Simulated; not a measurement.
{"formula": "La2Ir2Cu", "space_group": "Immm", "property": "phonon-limited electrical resistivity", "method": {"name": "Harmonic phonons and their coupling to the electrons by linear response in PBEsol, with spin–orbit coupling, and then the Boltzmann equation, whose result our own script scales to the converged plasma energy", "program": "dft", "known_error": "In our tests on 16 heavy metals it gave 0.6 to 1.3 times the measured resistivities, and typically 0.85 times."}, "notes": ["The mesh of phonons stands for a supercell 12 Å wide. The electrons' smearing of 0.4 eV, with which the phonons were calculated, can hide a weak charge-density wave. For the sums over the Fermi surface, the phonons and their coupling were interpolated onto a much denser mesh.", "The resistivity that is given without an axis is the inverse of the conductivity's mean over directions, the mean free path is a mean too, and the plasma energy a root mean square.", "In our tests on 19 superconductors, which were without spin–orbit coupling, λ in PBEsol missed the value inferred from experiment by a factor of 1.4 on average.", "It's in PBEsol since we don't run r²SCAN's linear response with spin–orbit coupling."], "caution": "Some of these results are doubtful; see the notes after them.", "structure": {"cell": {"a": 4.317, "b": 5.818, "c": 8.516}, "sites": [["La", "4i", 0, 0, 0.3042], ["Ir", "4g", 0, 0.247, 0], ["Cu", "2b", 0, 0.5, 0.5]], "relaxed_in": "r²SCAN", "starting_structure": "a calculated one from the Alexandria database"}, "values": {"resistivity_300K_microohm_cm": 48, "resistivity_by_axis_300K_microohm_cm": {"a": 38, "b": 85, "c": 42}, "resistivity_rise_300K_percent_per_K": 0.34, "resistivity_77K_microohm_cm": 11, "resistivity_of_8nm_wire_along_best_of_three_axes_300K_microohm_cm": 51, "current_weighted_mean_free_path_300K_nm": 3.5, "drude_lifetime_300K_fs": 7.0, "electronic_thermal_conductivity_by_wiedemann_franz_300K_W_per_m_K": 15, "plasma_energy_eV": 3.8, "plasma_energy_by_axis_eV": {"a": 4.2, "b": 2.9, "c": 4.2}, "root_mean_square_fermi_speed_1e6_m_per_s": 0.43, "states_of_both_spins_at_fermi_level_per_eV_per_atom": 0.62, "electron_phonon_coupling_lambda": 0.62, "transport_electron_phonon_coupling": 0.6, "phonon_energy_below_which_half_of_the_transport_coupling_lies_meV": 8.3, "phonon_energy_below_which_half_of_the_resistivity_at_77K_lies_meV": 7.8}, "ground_state": {"method": "r²SCAN", "program": "dft", "energy_above_hull_meV_per_atom": 32, "magnetic_order": "none"}, "notes_on_the_results": {"notes": ["The values aren't for the structure given, but for the one to which it relaxes again in PBEsol without spin–orbit coupling, where its volume is 3.3% smaller.", "In μΩ cm, the resistivity is 1207 times the transport coupling, λ_tr, over the square of the plasma energy in eV, times 0.99 for how fully 300 K excites the phonons, and times 0.99 for the rest: the current favours the states that scatter least, and the bands change within kT of the Fermi level. The rise with temperature and the value at 77 K are by Ziman's formula, which at 77 K lay 10 to 80% above the full Boltzmann equation in our tests.", "The wire is a square one along a, the best of three directions at right angles, whose walls scatter every electron diffusely. Wires in other directions may differ: in our two tests on cubic metals, they gave up to 7% more in NiAl, and about twice as much in ReO₃.", "The mean free path isn't scaled to the converged plasma energy, and its convergence with the mesh for the Fermi surface wasn't checked. With an eighth of the points on the mesh for the Fermi surface, the resistivity comes out within 1%, and the wire's differs by under 1%. The full mesh's density of states is within 3% of the converged one. The phonons' own mesh wasn't refined. At q = (0, 0.5, 0.5) and q = (0.5, 0, 0.5) in the reciprocal axes of the cell that is given, where a distortion would double the primitive cell, the phonons are merely interpolated, so an instability there could be missed."]}, "run_times": {"this_property": ["PBEsol single point, 2 runs (5 atoms): 8 s (96 k-points) and 21 s (864 k-points) on 4 vCPUs (Intel Xeon).", "PBEsol relaxation (5 atoms, 432 k-points, 6 steps): 19 s on 4 vCPUs (Intel Xeon).", "PBEsol+SOC DFPT electron–phonon coupling with its ground state, Boltzmann resistivity and Eliashberg equations (5 atoms, 432 k-points, 16-point q-mesh, 8,192-point fine k- and q-mesh): 8.0 h on 60 vCPUs (Intel Xeon).", "Together these used 478 vCPU-hours."]}}